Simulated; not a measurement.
{"formula": "CaMg4Au2", "space_group": "P4_2/mnm", "property": "Mössbauer parameters", "of": {"nucleus": "197Au"}, "method": {"name": "r²SCAN", "program": "dft", "known_error": "Those of linear gold(I) were 11 to 38% too small, and those of square-planar gold(III) up to 1.9 mm/s off, most of all where the measured one is near zero."}, "notes": ["Spin–orbit coupling is left out, which can move the gradients at and beside Au. In our tests it moved some heavy elements' by next to nothing, and Bi's in Bi₂Se₃ by over half.", "The line was fitted to shifts from −1.47 to +2.45 mm/s, so one outside that range may be further off."], "values": {"sites": {"Au": {"isomer_shift_mm_per_s": null, "quadrupole_splitting_mm_per_s": 1.44, "Vzz_1e21_V_per_m2": 13.5, "asymmetry": 0.11, "Vzz_axis": "at right angles to c"}}}, "structure": {"cell": {"a": 8.31, "c": 4.445}, "sites": [["Ca", "2a", 0, 0, 0], ["Mg", "8i", 0.1627, 0.5882, 0], ["Au", "4f", 0.2777, 0.2777, 0]], "relaxed_in": "r²SCAN", "starting_structure": "a calculated one from the Alexandria database"}, "ground_state": {"method": "r²SCAN", "program": "dft", "energy_above_hull_meV_per_atom": 19, "magnetic_order": "none"}, "notes_on_the_results": {"notes": ["The parameters are for atoms at rest. Velocities are for the γ ray of 77.3 keV. The splitting has the sign of eQVzz, for the ground level's tabulated quadrupole moment Q of +547 mb (Stone, IAEA, INDC(NDS)-0833, 2021).", "At Au the isomer shift comes out as +5.96 mm/s.", "By Löwdin's projections in the DFT code, Au's d orbitals hold 9.81 electrons, and dxy + dx²−y² − (dxz + dyz)/2 − dz² is 0.00, with z along the axis of Vzz. These counts move charge from anions to cations, so they compare only between sites with like neighbours, and to about 0.03 electron. A positive imbalance makes Vzz more positive, but uneven p orbitals, which aren't counted, often outweigh it.", "The isomer shift is against a source in Pt, from the density at the nucleus by a straight line that is fitted to the measured shifts of 12 sites. It misses those by nearly a fifth of their range, so the shift isn't given as a value."]}, "run_times": {"this_property": ["r²SCAN single point with electric field gradients (14 atoms, 686 k-points): 1.7 min on 4 vCPUs (Intel Xeon).", "r²SCAN single point with electric field gradients on a coarser k-mesh as a check (14 atoms, 300 k-points): 31 s on 4 vCPUs (Intel Xeon).", "r²SCAN single point (14 atoms, 300 k-points): 50 s on 4 vCPUs (Intel Xeon).", "Together these used 12 vCPU-minutes."]}}